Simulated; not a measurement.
{"formula": "Mn2VAl", "space_group": "P4/mmm", "property": "optical response and colour of a metal", "method": {"name": "r²SCAN", "program": "dft", "known_error": "In our tests on 21 metals, its reflectance near 633 nm missed the measured one by 4 percentage points in the median, but by 19 to 28 in copper, TiN and AuAl₂, and in an earlier test by 38 in VN."}, "notes": ["The spectrum is that of independent particles, without local fields or spin–orbit coupling. The free electrons' damping isn't calculated, but taken as 0.1 eV. The transitions between bands are smeared by 0.1 eV, and their lifetimes, which would smooth peaks and dips, are left out.", "A reflectance is a flat surface's at normal incidence, and the colour is that of its mirror reflection in daylight. They and ε are means over polarisations. The film is free-standing and has that mean ε, and the sunlight is AM1.5G. The sphere is far smaller than the wavelength, and a value for a range is a mean over photon energy. The dip is the lowest clear local minimum from 390 to 750 nm, and its place is only rough.", "These are the figures of the magnetic order that is given, and can change much with that order. The plasma energy and colour can be far off if the moments are false.", "The lowest plasmon is taken as the first energy at which ε₁ rises through zero with an ε₂ under 2, or under 5 if that zero is sharp. The strongest peak of energy loss can lie far higher. Over 8 eV ε₁ often grazes zero, so the plasmon can be many eV wide, and another zero could have counted. Its energy hasn't been tested against measurement.", "The remaining notes are on the crystal's structure and ground state.", "r²SCAN can give a metal moments that are too large, or that the real one lacks, and can choose the wrong order.", "r²SCAN's large moments on Mn made several metals' volumes over 5% too large in our tests."], "structure": {"cell": {"a": 3.08, "c": 5.907}, "sites": [["Mn", "2g", 0, 0, 0.2418], ["V", "1c", 0.5, 0.5, 0], ["Al", "1d", 0.5, 0.5, 0.5]], "relaxed_in": "r²SCAN", "starting_structure": "a calculated one from the Open Quantum Materials Database"}, "values": {"unscreened_plasma_energy_of_free_electrons_eV": 4.52, "least_unscreened_plasma_energy_over_polarisations_eV": 4.33, "polarisation_of_plasmon_and_onset": "none, as they are those of the mean ε", "lowest_plasmon_eV": 16.22, "interband_onset_eV": null, "reflectance_percent": {"450 nm": 52, "550 nm": 47, "633 nm": 45, "650 nm": 46}, "permittivity_at_633_nm": {"ε1": 6.7, "ε2": 16}, "dip_in_reflectance": {"wavelength_nm": 610, "reflectance_percent": 45}, "interband_ε2": {"0.5 eV": 12, "0.75 eV": 16, "1 eV": 25, "1.25 eV": 22, "1.5 eV": 20, "2 eV": 16, "3 eV": 20, "5 eV": 9.2}, "colour_CIELAB": {"L*": 74, "a*": -1, "b*": -5, "C*": 5}, "sunlight_absorbed_by_an_opaque_piece_percent": 48, "daylight_through_a_10_nm_film_percent": 24, "width_of_hyperbolic_range_eV": 0.0, "absorption_of_a_small_sphere_in_water_um2_per_um3": {"400 to 700 nm": 11, "700 to 1350 nm": 5.9}, "mean_interband_ε2_from_800_to_2500_nm": 20}, "ground_state": {"method": "r²SCAN", "program": "dft", "energy_above_hull_meV_per_atom": 47, "magnetic_order": "ferrimagnetic"}, "notes_on_the_results": {"notes": ["The free electrons' plasma energy is 4.52 eV (4.6 across c and 4.3 along c). The mean ε₁ first rises through zero at 0.80 eV, but with an ε₂ of 22 that is too damped to count as a plasmon. The lowest zero that is sharp, or has little loss, is the plasmon at 16.22 eV.", "Up to 8 eV, the mean ε₂ of the transitions between bands has local peaks of 25 at 1.0 eV and 21 at 2.7 eV. It is already over 1 at 0.3 eV, the lowest energy that is looked at, so no onset is given. A clear window, in which it stays under 1 just above the plasmon, is looked for only where the plasmon lies under 5 eV.", "At 633 nm, depending on the polarisation, it reflects 44% across c and 47% along c, a contrast of 3 points.", "The absorption of a small sphere of it in water has no strong, clear peak between 0.5 and 5 eV, but rises to 58 μm² per μm³ by 5 eV. The sphere's plasmon needs ε₁ near −3.5 and a small ε₂.", "From 2.78 eV to 3.09 eV, ε₁ is negative for one polarisation and positive for another, and that is the widest of several such stretches. But to count as hyperbolic it has to be larger in size than ε₂ in both, and no such range is 0.05 eV wide. Within that stretch it comes nearest at 2.84 eV, where ε is 4.5 + 21i across c and −0.40 + 19i along c.", "The remaining notes are on the crystal's structure and ground state.", "The crystal lies 47 meV per atom above another structure of this formula, one from the Materials Project in space group Fm-3m."]}, "run_times": {"this_property": ["r²SCAN single point with independent-particle optics (4 atoms, 3,600 k-points, 1,800-point k-mesh for the optics, 61 bands, k·p interpolation between the k-points, spin-polarised): 2.6 min on 4 vCPUs (Intel Xeon)."]}}